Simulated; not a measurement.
{"series": "Ions by the loss of Cl from WClX, in the gas", "what_changes": "the ligand X", "about": "These values are gathered from the members' own records, and the series may have further members that aren't given here. A pair of members is compared in the methods that have both. The methods disagree on it if two put it in opposite orders, each by more than any stated margin, and it's otherwise too close to tell if one is within that margin. Signs are counted likewise. A percentage is null where the mean size is within the margin. Agreement between methods doesn't show that they're right.", "quantities": [{"quantity": "the threshold at 0 K of dissociative attachment, with the electron on what is lost, in eV", "methods_and_checks": ["A threshold is the least energy that an electron has to bring for the parts at rest, with no barrier or resonance calculated, and a negative one means that the step gives out energy. Single points in PySCF, in a triple-zeta basis with diffuse functions (quadruple zeta for CCSD(T)), on ωB97X-D3(BJ) structures, with a shared spin–orbit shift and, unless the value is vertical, zero-point energy. A member may never have been made. Each ion has the lowest form that any start reached. Other isomers weren't searched for, and may lie lower. Thresholds of attachment aren't checked against measurements."], "members": [{"member": "e⁻ + WHCl → WH + Cl⁻ (X = H)", "ωB97M-V": 0.86, "PBE0-D3(BJ)": 0.8, "r²SCAN-D4": 0.83, "B2GP-PLYP-D3(BJ)": 0.93, "CCSD(T)": 0.78}, {"member": "e⁻ + WFCl → WF + Cl⁻ (X = F)", "note": "The methods disagree on the spin of WFCl: the quintet is lower in PBE0-D3(BJ) and r²SCAN-D4, by up to 0.44 eV. The relaxed WFCl is taken as the triplet in every method. The methods disagree on the spin of WFCl: the singlet is lower in r²SCAN-D4, by up to 0.13 eV. The relaxed WFCl is taken as the triplet in every method. Its own record has more doubts.", "ωB97M-V": 1.48, "PBE0-D3(BJ)": 1.05, "r²SCAN-D4": 0.91, "B2GP-PLYP-D3(BJ)": 1.5, "CCSD(T)": 1.3}, {"member": "e⁻ + WCl2 → WCl + Cl⁻ (X = Cl)", "note": "The triplet of WCl2 lies too close to its quintet to be sure of its spin.", "ωB97M-V": 0.97, "PBE0-D3(BJ)": 0.97, "r²SCAN-D4": 0.98, "B2GP-PLYP-D3(BJ)": 1.08, "CCSD(T)": 0.96}, {"member": "e⁻ + WClBr → WBr + Cl⁻ (X = Br)", "note": "The triplet of WClBr lies too close to its quintet to be sure of its spin.", "ωB97M-V": 0.96, "PBE0-D3(BJ)": 0.97, "r²SCAN-D4": 0.98, "B2GP-PLYP-D3(BJ)": 1.07, "CCSD(T)": 0.95}, {"member": "e⁻ + WCl(NH2) → W(NH2) + Cl⁻ (X = NH2, amido)", "note": "The methods disagree on the spin of W(NH2): the sextet is lower in PBE0-D3(BJ) and r²SCAN-D4, by up to 0.19 eV. The relaxed W(NH2) is taken as the quartet in every method. The triplet of WCl(NH2) lies too close to its quintet to be sure of its spin.", "ωB97M-V": 0.92, "PBE0-D3(BJ)": 1.32, "r²SCAN-D4": 1.44, "B2GP-PLYP-D3(BJ)": 1.11, "CCSD(T)": 0.99}, {"member": "e⁻ + WCl(OH) → W(OH) + Cl⁻ (X = OH, hydroxo)", "note": "The methods disagree on the spin of WCl(OH): the quintet is lower in PBE0-D3(BJ) and r²SCAN-D4, by up to 0.24 eV. The relaxed WCl(OH) is taken as the triplet in every method. The methods disagree on the spin of WCl(OH): the singlet is lower in r²SCAN-D4, by up to 0.13 eV. The relaxed WCl(OH) is taken as the triplet in every method. Its own record has more doubts.", "ωB97M-V": 1.33, "PBE0-D3(BJ)": 1.32, "r²SCAN-D4": 1.29, "B2GP-PLYP-D3(BJ)": 1.45, "CCSD(T)": 1.25}], "agreement": {"margin": 0.05, "all methods": {"on_each_member's_sign": {"agree": 6, "disagree": 0}, "on_each_pair's_order": {"agree": 7, "disagree": 5, "too_close_to_tell": 3}}, "PBE0-D3(BJ) against ωB97M-V": {"on_each_member's_sign": {"agree": 6, "disagree": 0}, "on_each_pair's_order": {"agree": 9, "disagree": 2, "too_close_to_tell": 4}, "mean_difference": -0.015, "mean_absolute_difference_as_percent_of_the_mean_size": 14.0, "mean_absolute_difference_in_changes_between_members_as_percent_of_their_mean_size": 100.7}, "r²SCAN-D4 against ωB97M-V": {"on_each_member's_sign": {"agree": 6, "disagree": 0}, "on_each_pair's_order": {"agree": 7, "disagree": 5, "too_close_to_tell": 3}, "mean_difference": -0.015, "mean_absolute_difference_as_percent_of_the_mean_size": 18.3, "mean_absolute_difference_in_changes_between_members_as_percent_of_their_mean_size": 130.6}, "B2GP-PLYP-D3(BJ) against ωB97M-V": {"on_each_member's_sign": {"agree": 6, "disagree": 0}, "on_each_pair's_order": {"agree": 11, "disagree": 0, "too_close_to_tell": 4}, "mean_difference": 0.103, "mean_absolute_difference_as_percent_of_the_mean_size": 9.5, "mean_absolute_difference_in_changes_between_members_as_percent_of_their_mean_size": 23.0}, "CCSD(T) against ωB97M-V": {"on_each_member's_sign": {"agree": 6, "disagree": 0}, "on_each_pair's_order": {"agree": 11, "disagree": 0, "too_close_to_tell": 4}, "mean_difference": -0.0483, "mean_absolute_difference_as_percent_of_the_mean_size": 6.6, "mean_absolute_difference_in_changes_between_members_as_percent_of_their_mean_size": 35.3}}}, {"quantity": "the threshold at 0 K of dissociative ionisation, in eV", "methods_and_checks": ["A threshold is the least energy that an electron has to bring for the parts at rest, with no barrier or resonance calculated, and a negative one means that the step gives out energy. Single points in PySCF, in a triple-zeta basis with diffuse functions (quadruple zeta for CCSD(T)), on ωB97X-D3(BJ) structures, with a shared spin–orbit shift and, unless the value is vertical, zero-point energy. A member may never have been made. Each ion has the lowest form that any start reached. Other isomers weren't searched for, and may lie lower. The check that follows covers only the members that are marked as within it. On 16 measured thresholds of dissociative ionisation (of halomethanes, three hydrides and three carbonyls), ωB97M-V is off by a mean of 0.25 eV (2.1%), which passes the limit of 3% that was set beforehand, as do its trends."], "members": [{"member": "e⁻ + WHCl → WH⁺ + Cl + 2 e⁻ (X = H)", "ωB97M-V": 12.36, "PBE0-D3(BJ)": 12.44, "r²SCAN-D4": 12.61, "B2GP-PLYP-D3(BJ)": 12.34, "CCSD(T)": 12.28}, {"member": "e⁻ + WFCl → WF⁺ + Cl + 2 e⁻ (X = F)", "note": "The methods disagree on the spin of WFCl: the quintet is lower in PBE0-D3(BJ) and r²SCAN-D4, by up to 0.44 eV. The relaxed WFCl is taken as the triplet in every method. The methods disagree on the spin of WFCl: the singlet is lower in r²SCAN-D4, by up to 0.13 eV. The relaxed WFCl is taken as the triplet in every method.", "ωB97M-V": 13.03, "PBE0-D3(BJ)": 12.66, "r²SCAN-D4": 12.57, "B2GP-PLYP-D3(BJ)": 12.93, "CCSD(T)": 12.82}, {"member": "e⁻ + WCl2 → WCl⁺ + Cl + 2 e⁻ (X = Cl)", "note": "The triplet of WCl2 lies too close to its quintet to be sure of its spin.", "ωB97M-V": 12.46, "PBE0-D3(BJ)": 12.47, "r²SCAN-D4": 12.54, "B2GP-PLYP-D3(BJ)": 12.43, "CCSD(T)": 12.39}, {"member": "e⁻ + WClBr → WBr⁺ + Cl + 2 e⁻ (X = Br)", "note": "The triplet of WClBr lies too close to its quintet to be sure of its spin.", "ωB97M-V": 12.36, "PBE0-D3(BJ)": 12.33, "r²SCAN-D4": 12.4, "B2GP-PLYP-D3(BJ)": 12.3, "CCSD(T)": 12.27}, {"member": "e⁻ + WCl(NH2) → W(NH2)⁺ + Cl + 2 e⁻ (X = NH2, amido)", "note": "The triplet of WCl(NH2) lies too close to its quintet to be sure of its spin.", "ωB97M-V": 11.49, "PBE0-D3(BJ)": 11.44, "r²SCAN-D4": 11.49, "B2GP-PLYP-D3(BJ)": 11.45, "CCSD(T)": 11.41}, {"member": "e⁻ + WCl(OH) → W(OH)⁺ + Cl + 2 e⁻ (X = OH, hydroxo)", "note": "The methods disagree on the spin of WCl(OH): the quintet is lower in PBE0-D3(BJ) and r²SCAN-D4, by up to 0.24 eV. The relaxed WCl(OH) is taken as the triplet in every method. The methods disagree on the spin of WCl(OH): the singlet is lower in r²SCAN-D4, by up to 0.13 eV. The relaxed WCl(OH) is taken as the triplet in every method.", "ωB97M-V": 12.42, "PBE0-D3(BJ)": 11.99, "r²SCAN-D4": 11.89, "B2GP-PLYP-D3(BJ)": 12.3, "CCSD(T)": 12.2}], "agreement": {"margin": 0.05, "all methods": {"on_each_member's_sign": {"agree": 6, "disagree": 0}, "on_each_pair's_order": {"agree": 8, "disagree": 3, "too_close_to_tell": 4}}, "PBE0-D3(BJ) against ωB97M-V": {"on_each_member's_sign": {"agree": 6, "disagree": 0}, "on_each_pair's_order": {"agree": 10, "disagree": 2, "too_close_to_tell": 3}, "mean_difference": -0.132, "mean_absolute_difference_as_percent_of_the_mean_size": 1.3, "mean_absolute_difference_in_changes_between_members_as_percent_of_their_mean_size": 46.0}, "r²SCAN-D4 against ωB97M-V": {"on_each_member's_sign": {"agree": 6, "disagree": 0}, "on_each_pair's_order": {"agree": 8, "disagree": 3, "too_close_to_tell": 4}, "mean_difference": -0.103, "mean_absolute_difference_as_percent_of_the_mean_size": 1.8, "mean_absolute_difference_in_changes_between_members_as_percent_of_their_mean_size": 69.0}, "B2GP-PLYP-D3(BJ) against ωB97M-V": {"on_each_member's_sign": {"agree": 6, "disagree": 0}, "on_each_pair's_order": {"agree": 11, "disagree": 0, "too_close_to_tell": 4}, "mean_difference": -0.0617, "mean_absolute_difference_as_percent_of_the_mean_size": 0.5, "mean_absolute_difference_in_changes_between_members_as_percent_of_their_mean_size": 9.1}, "CCSD(T) against ωB97M-V": {"on_each_member's_sign": {"agree": 6, "disagree": 0}, "on_each_pair's_order": {"agree": 11, "disagree": 2, "too_close_to_tell": 2}, "mean_difference": -0.125, "mean_absolute_difference_as_percent_of_the_mean_size": 1.0, "mean_absolute_difference_in_changes_between_members_as_percent_of_their_mean_size": 14.3}}}, {"quantity": "the threshold at 0 K of dissociative attachment, with the electron on what remains, in eV", "methods_and_checks": ["A threshold is the least energy that an electron has to bring for the parts at rest, with no barrier or resonance calculated, and a negative one means that the step gives out energy. Single points in PySCF, in a triple-zeta basis with diffuse functions (quadruple zeta for CCSD(T)), on ωB97X-D3(BJ) structures, with a shared spin–orbit shift and, unless the value is vertical, zero-point energy. A member may never have been made. Each ion has the lowest form that any start reached. Other isomers weren't searched for, and may lie lower. Thresholds of attachment aren't checked against measurements."], "members": [{"member": "e⁻ + WHCl → WH⁻ + Cl (X = H)", "note": "In the reference determinant of B2GP-PLYP-D3(BJ), WH⁻ is a mixture of spins (⟨S²⟩ is 6.48, against 6.00 for a pure quintet), which makes B2GP-PLYP-D3(BJ) less sure.", "ωB97M-V": 3.46, "PBE0-D3(BJ)": 3.57, "r²SCAN-D4": 3.65, "B2GP-PLYP-D3(BJ)": 3.59, "CCSD(T)": 3.28}, {"member": "e⁻ + WFCl → WF⁻ + Cl (X = F)", "note": "The methods disagree on the spin of WFCl: the quintet is lower in PBE0-D3(BJ) and r²SCAN-D4, by up to 0.44 eV. The relaxed WFCl is taken as the triplet in every method. The methods disagree on the spin of WFCl: the singlet is lower in r²SCAN-D4, by up to 0.13 eV. The relaxed WFCl is taken as the triplet in every method.", "ωB97M-V": 3.7, "PBE0-D3(BJ)": 3.53, "r²SCAN-D4": 3.5, "B2GP-PLYP-D3(BJ)": 3.76, "CCSD(T)": 3.48}, {"member": "e⁻ + WCl2 → WCl⁻ + Cl (X = Cl)", "note": "The triplet of WCl2 lies too close to its quintet to be sure of its spin.", "ωB97M-V": 2.87, "PBE0-D3(BJ)": 3.14, "r²SCAN-D4": 3.27, "B2GP-PLYP-D3(BJ)": 3.04, "CCSD(T)": 2.81}, {"member": "e⁻ + WClBr → WBr⁻ + Cl (X = Br)", "note": "The methods disagree on the spin of WBr⁻: the septet is lower in r²SCAN-D4, by up to 0.07 eV. The relaxed WBr⁻ is taken as the quintet in every method. The triplet of WClBr lies too close to its quintet to be sure of its spin.", "ωB97M-V": 2.81, "PBE0-D3(BJ)": 3.08, "r²SCAN-D4": 3.21, "B2GP-PLYP-D3(BJ)": 2.99, "CCSD(T)": 2.75}, {"member": "e⁻ + WCl(NH2) → W(NH2)⁻ + Cl (X = NH2, amido)", "note": "The triplet of WCl(NH2) lies too close to its quintet to be sure of its spin.", "ωB97M-V": 3.99, "PBE0-D3(BJ)": 4.23, "r²SCAN-D4": 4.32, "B2GP-PLYP-D3(BJ)": 4.16, "CCSD(T)": 3.92}, {"member": "e⁻ + WCl(OH) → W(OH)⁻ + Cl (X = OH, hydroxo)", "note": "The methods disagree on the spin of WCl(OH): the quintet is lower in PBE0-D3(BJ) and r²SCAN-D4, by up to 0.24 eV. The relaxed WCl(OH) is taken as the triplet in every method. The methods disagree on the spin of WCl(OH): the singlet is lower in r²SCAN-D4, by up to 0.13 eV. The relaxed WCl(OH) is taken as the triplet in every method.", "ωB97M-V": 4.09, "PBE0-D3(BJ)": 3.9, "r²SCAN-D4": 3.85, "B2GP-PLYP-D3(BJ)": 4.17, "CCSD(T)": 3.85}], "agreement": {"margin": 0.05, "all methods": {"on_each_member's_sign": {"agree": 6, "disagree": 0}, "on_each_pair's_order": {"agree": 12, "disagree": 2, "too_close_to_tell": 1}}, "PBE0-D3(BJ) against ωB97M-V": {"on_each_member's_sign": {"agree": 6, "disagree": 0}, "on_each_pair's_order": {"agree": 13, "disagree": 1, "too_close_to_tell": 1}, "mean_difference": 0.0883, "mean_absolute_difference_as_percent_of_the_mean_size": 6.0, "mean_absolute_difference_in_changes_between_members_as_percent_of_their_mean_size": 37.5}, "r²SCAN-D4 against ωB97M-V": {"on_each_member's_sign": {"agree": 6, "disagree": 0}, "on_each_pair's_order": {"agree": 13, "disagree": 2}, "mean_difference": 0.147, "mean_absolute_difference_as_percent_of_the_mean_size": 8.4, "mean_absolute_difference_in_changes_between_members_as_percent_of_their_mean_size": 51.4}, "B2GP-PLYP-D3(BJ) against ωB97M-V": {"on_each_member's_sign": {"agree": 6, "disagree": 0}, "on_each_pair's_order": {"agree": 13, "disagree": 0, "too_close_to_tell": 2}, "mean_difference": 0.132, "mean_absolute_difference_as_percent_of_the_mean_size": 3.8, "mean_absolute_difference_in_changes_between_members_as_percent_of_their_mean_size": 9.1}, "CCSD(T) against ωB97M-V": {"on_each_member's_sign": {"agree": 6, "disagree": 0}, "on_each_pair's_order": {"agree": 14, "disagree": 1}, "mean_difference": -0.138, "mean_absolute_difference_as_percent_of_the_mean_size": 4.0, "mean_absolute_difference_in_changes_between_members_as_percent_of_their_mean_size": 14.9}}}]}